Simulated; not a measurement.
{"material": "amorphous SiO₂/largely crystalline HfO₂ with an oxide layer of 50% Ce and 50% Zr", "family": "dipole layers between amorphous silica and largely crystalline hafnia", "design": {"dopant": "Ce", "codopant": "Zr", "share": 50}, "added_cations_1e14_per_cm2": {"Ce": 3.63, "Zr": 3.63}, "method": "Learned potentials made this structure. NEP89 quenched the two films, and PET-MAD relaxed them, and then, with every mass set to 25 u, melted the middle of the stack at 5000 K, held it at 3200 K for 4.5 ps, cooled it to 1400 K in 9 ps and then to 100 K, and relaxed it. r²SCAN at 500 eV (PAW, Γ point, dipole correction) then relaxed it for up to 12 steps, towards 0.12 eV/Å. Atoms tagged 0 stayed where the potentials put them, and those tagged 2 moved as one body. The undoped stacks' and crystalline oxides' values were calculated beforehand in the DFT code, with the same PAW files. A threshold shift is the vacuum step of a blank, which is the same stack with a layer of HfO₂, less this stack's.", "check_against_measurements": "This method missed its check: for six elements, differences between mean shifts were 0.32 V off, where 0.25 was allowed and predicting no change gives 0.44. That supports a large change's direction, and not its size. The other quantities are unchecked. No measured shift was compared for Ce. No measured shift was compared for Zr.", "limits": "There is no silicon channel, gate metal or fixed charge, and the layer was put at the interface by hand. The potentials have no explicit long-range electrostatics. PET-MAD's energies favour large dipoles more than r²SCAN's do, so it probably exaggerates differences between layers. The slab's free faces can set its gap. The melt's height is fixed by an assumed volume for each oxide, which the added thickness mostly repeats.", "note": "This is one small glass. Its step scatters from glass to glass by 0.6 to 1.2 V, depending on the layer, so only the mean of many is a prediction. A state's shares are as the DFT code divides it among the atoms, and another division would give other shares.", "zero_of_the_shifts": "The blank only adds HfO₂ to HfO₂, which should shift nothing, yet its vacuum step lies 0.26 ± 0.05 V from that of the stack with no layer, for an unknown cause. So the zero of these shifts is unsure by about that much, and those from the blank were mostly more negative than the measured ones.", "threshold_shift_of_all_cells_V": {"mean": -0.404, "standard_error": 0.06, "cells": 124, "mean_from_the_stack_with_no_layer": -0.144}, "r2SCAN": {"vacuum_step_hafnia_less_silica_eV": -2.099, "slab_gap_eV": 1.299, "highest_filled_state_shares": {"Si": 0.02, "O": 0.94, "Hf": 0.0, "Zr": 0.01, "Ce": 0.02}, "lowest_empty_state_shares": {"Si": 0.0, "O": 0.04, "Hf": 0.0, "Zr": 0.0, "Ce": 0.96}, "threshold_shift_V": -0.303, "largest_force_left_eV_per_angstrom": 0.102, "dopants": {"Ce": {"effective_coordination_number": 5.11, "oxygen_bond_angstrom": 2.261, "share_of_its_oxygens_on_Si": 0.42, "share_of_its_oxygens_on_Hf": 0.47}, "Zr": {"effective_coordination_number": 5.75, "oxygen_bond_angstrom": 2.107, "share_of_its_oxygens_on_Si": 0.62, "share_of_its_oxygens_on_Hf": 0.29}}, "Si_O_Si_bridges": 38, "oxygens_on_one_Si": 20, "O_O_bonds": 0}, "structure_from_the_learned_potentials": {"cell_angstrom": [10.5, 10.5, 29.0], "elements": "Si O O O O O Si Si Si O O Si O O O O Si O Si O O Si Si O O O Si O O Si O O Si Si O Si O Si O O Si Si Si O O O O O Si O O O O O O O O O Si O O O Si O Si O Si O O O Si O Hf Hf Hf O O O O O O O O O O O O Hf Hf Hf O O Hf Hf Hf O Hf Hf O Hf Hf O O O O O Hf O O O Hf Hf O Hf O O O Hf O Hf O O O O O O O O Hf O O O O O O Hf Hf Hf O Hf O O O O O O O O Zr O O O O O Ce Ce O Ce Zr Zr O O O Zr Ce O O O", "tags": "111000101110100101011000000101000111100011001001010100101011011010010101222211222112211111121122212121211122111121112212211112222212212122211122111111111111111111111111", "positions_angstrom": [[7.968, 4.611, 11.111], [8.862, 5.224, 9.873], [4.814, 0.146, 10.184], [1.648, 9.165, 5.571], [3.771, 7.743, 5.193], [7.476, 1.032, 5.834], [4.303, 2.839, 15.22], [8.667, 5.42, 8.247], [8.134, 5.726, 13.866], [10.348, 1.298, 12.784], [6.499, 4.255, 10.418], [5.131, 8.196, 5.98], [2.267, 1.08, 11.695], [7.151, 5.95, 8.127], [3.136, 3.356, 7.136], [7.408, 5.582, 12.355], [9.757, 3.975, 6.224], [4.439, 10.116, 14.493], [4.71, 3.02, 7.108], [4.968, 2.517, 11.334], [1.94, 4.369, 9.285], [0.182, 9.459, 6.187], [2.316, 7.725, 5.889], [6.136, 0.165, 7.856], [9.752, 8.157, 5.849], [8.655, 4.036, 7.413], [6.038, 0.501, 6.296], [0.649, 3.046, 11.09], [9.465, 2.635, 5.419], [1.607, 4.321, 10.883], [4.958, 1.707, 6.17], [1.26, 6.576, 5.47], [10.224, 6.617, 6.034], [4.222, 7.813, 11.466], [3.821, 6.53, 12.426], [5.9, 2.78, 10.046], [8.004, 9.71, 14.608], [5.891, 5.716, 7.138], [1.317, 1.88, 8.438], [0.708, 3.971, 6.942], [6.251, 0.223, 9.445], [1.472, 3.8, 15.804], [0.189, 0.71, 8.596], [9.818, 6.382, 7.606], [6.275, 10.437, 12.546], [0.458, 9.828, 7.762], [9.933, 0.17, 5.471], [7.002, 1.628, 9.858], [9.016, 1.282, 6.187], [0.999, 5.718, 11.462], [6.062, 6.858, 5.964], [0.075, 0.555, 10.197], [9.345, 1.273, 7.808], [4.539, 5.926, 8.03], [3.741, 7.534, 9.908], [2.402, 7.455, 7.499], [8.425, 8.855, 12.143], [9.585, 5.311, 5.296], [0.719, 1.44, 11.441], [9.608, 5.084, 13.762], [4.741, 8.423, 7.55], [3.467, 9.092, 12.061], [8.856, 8.678, 13.676], [5.104, 2.772, 8.652], [6.92, 9.225, 11.62], [5.697, 9.625, 5.473], [1.774, 3.389, 8.007], [8.581, 3.367, 11.865], [5.662, 4.224, 6.538], [5.849, 7.99, 11.599], [3.788, 7.325, 8.306], [7.198, 9.573, 10.059], [4.311, 4.376, 23.367], [7.811, 9.629, 23.386], [6.061, 1.712, 22.271], [7.811, 0.597, 21.993], [2.618, 7.112, 20.141], [5.984, 9.774, 19.868], [6.062, 8.334, 23.755], [4.312, 3.123, 21.783], [7.815, 8.378, 21.8], [9.508, 7.302, 20.019], [6.147, 2.004, 20.095], [6.059, 5.524, 23.8], [6.058, 0.278, 23.807], [9.51, 7.363, 16.502], [4.289, 1.885, 18.357], [2.635, 5.855, 18.328], [4.305, 8.503, 19.628], [7.557, 8.401, 19.759], [4.356, 9.939, 18.036], [4.311, 0.596, 21.985], [9.446, 6.132, 18.185], [0.843, 3.171, 19.666], [4.31, 9.63, 23.382], [0.81, 0.597, 21.986], [0.811, 4.378, 23.373], [7.904, 3.376, 19.5], [4.313, 8.376, 21.799], [2.635, 0.672, 18.417], [7.809, 4.376, 23.371], [2.535, 4.428, 19.754], [2.561, 0.28, 23.803], [0.848, 1.782, 18.12], [7.647, 7.139, 18.156], [2.465, 1.881, 20.163], [2.562, 6.966, 22.28], [9.557, 3.084, 23.746], [7.826, 1.883, 18.102], [9.568, 2.023, 20.098], [4.464, 3.444, 19.602], [0.91, 8.427, 19.75], [9.564, 8.336, 23.756], [6.053, 0.697, 18.357], [6.194, 4.455, 19.438], [4.226, 4.681, 17.837], [7.812, 5.852, 21.987], [9.56, 1.715, 22.275], [2.539, 9.674, 19.781], [9.562, 6.967, 22.281], [2.563, 5.525, 23.8], [7.828, 2.055, 14.382], [7.882, 9.766, 18.285], [3.982, 7.356, 17.949], [10.244, 9.926, 19.428], [2.562, 3.085, 23.738], [0.806, 3.124, 21.789], [9.562, 0.28, 23.807], [2.561, 1.713, 22.269], [7.81, 3.124, 21.786], [5.492, 2.153, 16.068], [9.561, 5.525, 23.801], [0.812, 5.849, 21.987], [8.139, 4.633, 17.724], [0.811, 8.375, 21.799], [9.546, 0.72, 18.138], [0.811, 9.631, 23.382], [6.062, 6.967, 22.279], [6.06, 3.082, 23.74], [0.614, 8.583, 16.102], [5.953, 7.266, 20.189], [9.836, 4.56, 19.531], [4.312, 5.849, 21.982], [2.561, 8.337, 23.753], [2.006, 9.838, 16.937], [9.779, 10.064, 16.54], [4.612, 4.4, 14.803], [4.546, 2.092, 13.746], [6.37, 0.764, 14.606], [2.798, 2.786, 15.871], [2.934, 4.113, 11.814], [6.065, 7.55, 16.116], [7.212, 5.085, 15.029], [1.3, 4.621, 17.251], [4.113, 8.859, 16.003], [4.793, 4.404, 12.623], [0.954, 7.241, 18.067], [1.501, 6.488, 13.37], [4.115, 0.535, 12.059], [9.448, 2.848, 13.668], [2.241, 7.694, 15.224], [6.344, 10.254, 16.422], [1.826, 4.929, 14.647], [7.752, 8.657, 16.442], [6.199, 5.405, 16.936], [10.436, 8.521, 14.064], [8.14, 7.308, 14.204], [0.166, 3.008, 15.343]]}, "structure_after_r2SCAN": {"cell_angstrom": [10.5, 10.5, 29.0], "elements": "Si O O O O O Si Si Si O O Si O O O O Si O Si O O Si Si O O O Si O O Si O O Si Si O Si O Si O O Si Si Si O O O O O Si O O O O O O O O O Si O O O Si O Si O Si O O O Si O Hf Hf Hf O O O O O O O O O O O O Hf Hf Hf O O Hf Hf Hf O Hf Hf O Hf Hf O O O O O Hf O O O Hf Hf O Hf O O O Hf O Hf O O O O O O O O Hf O O O O O O Hf Hf Hf O Hf O O O O O O O O Zr O O O O O Ce Ce O Ce Zr Zr O O O Zr Ce O O O", "tags": "111000101110100101011000000101000111100011001001010100101011011010010101222211222112211111121122212121211122111121112212211112222212212122211122111111111111111111111111", "positions_angstrom": [[8.001, 4.517, 11.047], [8.886, 5.156, 9.844], [4.786, 0.015, 10.169], [1.648, 9.165, 5.571], [3.771, 7.743, 5.193], [7.476, 1.032, 5.834], [4.352, 2.533, 15.168], [8.667, 5.42, 8.247], [8.205, 5.59, 13.756], [10.276, 1.048, 12.748], [6.495, 4.165, 10.448], [5.131, 8.196, 5.98], [2.248, 0.863, 11.741], [7.151, 5.95, 8.127], [3.136, 3.356, 7.136], [7.534, 5.544, 12.246], [9.757, 3.975, 6.224], [4.523, 10.008, 14.276], [4.71, 3.02, 7.108], [4.842, 2.476, 11.266], [1.993, 4.259, 9.357], [0.182, 9.459, 6.187], [2.316, 7.725, 5.889], [6.136, 0.165, 7.856], [9.752, 8.157, 5.849], [8.655, 4.036, 7.413], [6.038, 0.501, 6.296], [0.668, 2.864, 11.162], [9.465, 2.635, 5.419], [1.589, 4.159, 10.924], [4.958, 1.707, 6.17], [1.26, 6.576, 5.47], [10.224, 6.617, 6.034], [4.282, 7.652, 11.428], [3.946, 6.338, 12.368], [5.869, 2.715, 10.04], [8.146, 9.568, 14.344], [5.891, 5.716, 7.138], [1.317, 1.88, 8.438], [0.708, 3.971, 6.942], [6.222, 0.142, 9.432], [1.491, 3.421, 15.738], [0.189, 0.71, 8.596], [9.818, 6.382, 7.606], [6.363, 10.252, 12.389], [0.458, 9.828, 7.762], [9.933, 0.17, 5.471], [6.943, 1.534, 9.929], [9.016, 1.282, 6.187], [0.878, 5.545, 11.401], [6.062, 6.858, 5.964], [0.076, 0.454, 10.176], [9.345, 1.273, 7.808], [4.539, 5.926, 8.03], [3.712, 7.467, 9.908], [2.402, 7.455, 7.499], [8.49, 8.604, 11.92], [9.585, 5.311, 5.296], [0.714, 1.244, 11.459], [9.666, 4.907, 13.74], [4.741, 8.423, 7.55], [3.533, 8.896, 12.091], [8.973, 8.502, 13.439], [5.104, 2.772, 8.652], [6.98, 9.034, 11.461], [5.697, 9.625, 5.473], [1.774, 3.389, 8.007], [8.589, 3.248, 11.782], [5.662, 4.224, 6.538], [5.908, 7.809, 11.483], [3.788, 7.325, 8.306], [7.191, 9.451, 9.918], [4.374, 4.038, 23.034], [7.875, 9.29, 23.052], [6.124, 1.373, 21.937], [7.874, 0.258, 21.66], [2.707, 6.773, 19.818], [6.044, 9.442, 19.516], [6.126, 7.996, 23.422], [4.376, 2.785, 21.449], [7.878, 8.04, 21.467], [9.573, 6.983, 19.681], [6.229, 1.673, 19.774], [6.122, 5.185, 23.467], [6.121, -0.061, 23.473], [9.618, 7.033, 16.246], [4.318, 1.534, 18.13], [2.7, 5.526, 18.098], [4.392, 8.177, 19.293], [7.616, 8.085, 19.438], [4.418, 9.612, 17.695], [4.374, 0.257, 21.652], [9.49, 5.792, 17.896], [0.907, 2.877, 19.297], [4.374, 9.292, 23.049], [0.874, 0.259, 21.653], [0.874, 4.039, 23.04], [7.966, 3.045, 19.186], [4.377, 8.037, 21.466], [2.674, 0.334, 18.134], [7.873, 4.037, 23.038], [2.613, 4.116, 19.543], [2.624, -0.058, 23.47], [0.914, 1.436, 17.786], [7.699, 6.842, 17.814], [2.48, 1.552, 19.842], [2.626, 6.628, 21.946], [9.621, 2.746, 23.413], [7.887, 1.572, 17.764], [9.63, 1.677, 19.744], [4.509, 3.109, 19.333], [0.988, 8.087, 19.435], [9.627, 7.998, 23.423], [6.099, 0.415, 18.017], [6.241, 4.121, 19.132], [4.251, 4.319, 17.582], [7.875, 5.513, 21.654], [9.624, 1.376, 21.941], [2.627, 9.32, 19.474], [9.626, 6.629, 21.948], [2.626, 5.186, 23.467], [7.767, 1.972, 14.249], [8.002, 9.454, 18.007], [4.082, 6.986, 17.622], [10.4, 9.604, 19.072], [2.626, 2.746, 23.405], [0.87, 2.786, 21.456], [9.626, -0.059, 23.474], [2.624, 1.375, 21.936], [7.874, 2.786, 21.452], [5.525, 1.762, 15.96], [9.624, 5.186, 23.468], [0.876, 5.511, 21.653], [8.162, 4.34, 17.425], [0.875, 8.036, 21.466], [9.607, 0.41, 17.84], [0.874, 9.293, 23.048], [6.125, 6.628, 21.946], [6.123, 2.744, 23.406], [0.686, 8.288, 15.851], [6.022, 6.928, 19.845], [9.836, 4.226, 19.277], [4.376, 5.511, 21.649], [2.624, 7.998, 23.42], [2.095, 9.498, 16.644], [9.851, 9.73, 16.243], [4.674, 4.12, 14.859], [4.587, 1.953, 13.63], [6.49, 0.492, 14.401], [2.823, 2.41, 15.756], [2.796, 4.072, 12.03], [6.097, 7.297, 15.818], [7.184, 4.925, 14.803], [1.28, 4.129, 17.25], [4.192, 8.564, 15.699], [4.844, 4.22, 12.648], [1.059, 6.879, 17.758], [1.578, 6.141, 13.283], [4.111, 0.345, 12.054], [9.432, 2.667, 13.566], [2.337, 7.418, 14.94], [6.457, 9.906, 16.148], [1.859, 4.673, 14.758], [7.845, 8.345, 16.142], [6.182, 5.186, 16.756], [10.538, 8.256, 13.808], [8.218, 7.186, 14.094], [0.182, 2.68, 15.216]]}, "run_times": ["melt and quench of 2 cells with the learned potential PET-MAD, 64 runs (168 atoms): 3,961 to 6,236 s each on 4 vCPUs (AMD EPYC, Intel Xeon).", "r²SCAN relaxation, 126 runs (168 atoms): 419 to 7,261 s each on 16 vCPUs (AMD EPYC, Intel Xeon).", "HSE06 single point, 4 runs (168 atoms): 572 to 2,660 s each on 16 vCPUs (AMD EPYC, Intel Xeon).", "r²SCAN relaxation, with no result as it passed its time limit: 21,604 s on 16 vCPUs (AMD EPYC)."]}